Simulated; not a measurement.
{"formula": "Sc5Bi3", "space_group": "Pnma", "property": "Bader charges", "method": {"name": "r²SCAN, with Bader's analysis of the density", "program": "our DFT code", "known_error": "In our tests on over 100 crystals, our DFT code's and VASP's mean charges of an element differed by 0.01 e in the median, and by about 0.3 e at most, in perchlorates, where our DFT code's match a calculation with all the electrons."}, "notes": ["Sites are numbered by element in the order of the structure's list, and are given only where an element's atoms differ by 0.05 e or more.", "A Bader charge is not an oxidation state: in a salt it's usually smaller, and in an alloy it also counts how the atoms share the space.", "Our own script averages the atoms' charges, and gives any maximum of the density on a bond between two like atoms of a non-metal or metalloid to those atoms.", "Electrons between the atoms, as in an electride, count as an atom's unless the density has a maximum there.", "The values leave out spin–orbit coupling."], "caution": "The crystal's structure or ground state is in some doubt; see the notes after the results.", "structure": {"cell": {"a": 11.322, "b": 8.936, "c": 7.814}, "sites": [["Sc", "4c", 0.006, 0.25, 0.0207], ["Sc", "4c", 0.231, 0.25, 0.324], ["Sc", "4c", 0.2878, 0.25, 0.8393], ["Sc", "8d", 0.065, 0.0645, 0.6932], ["Bi", "4c", 0.4746, 0.25, 0.0982], ["Bi", "8d", 0.1755, 0.5091, 0.064]], "relaxed_in": "r²SCAN", "starting_structure": "a calculated one from the Materials Project"}, "values": {"mean_charges_e": {"Sc": 1.22, "Bi": -1.95}, "charges_of_unlike_sites_e": {"Sc1": 1.14, "Sc2": 1.38, "Sc3": 1.25, "Sc4": 1.17, "Bi1": -2.08, "Bi2": -1.89}, "mean_basin_volumes_Å3": {"Sc": 14.7, "Bi": 40.8}, "electrons_outside_the_atoms_per_formula_unit": 0.26}, "ground_state": {"method": "r²SCAN", "program": "our DFT code", "energy_above_hull_meV_per_atom": 0, "magnetic_order": "ferromagnetic", "kind_of_order_is_decided_in_this_method": false}, "notes_on_the_results": {"notes": ["The density has maxima away from the nuclei, whose 0.26 electrons per formula unit belong to no atom.", "The remaining notes are on the crystal's structure and ground state.", "The magnetic order is undecided, since the lowest states are too close to rank with confidence. DFT often gives a metal weak moments that the real one lacks, so this one's may not be real."]}, "run_times": {"this_property": ["Our DFT code, r²SCAN single point with Bader charges (32 atoms, 120 k-points, spin-polarised): 2.5 min on 16 vCPUs (AMD EPYC)."]}}